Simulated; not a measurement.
{"formula": "NiCu2Ga8", "space_group": "C2/m", "property": "optical response and colour of a metal", "method": {"name": "r²SCAN", "program": "dft", "known_error": "In our tests on 21 metals, its reflectance near 633 nm missed the measured one by 4 percentage points in the median, but by 19 to 28 in copper, TiN and AuAl₂, and in an earlier test by 38 in VN."}, "notes": ["The spectrum is that of independent particles, without local fields or spin–orbit coupling. The free electrons' damping isn't calculated, but taken as 0.1 eV. The transitions between bands are smeared by 0.1 eV, and their lifetimes, which would smooth peaks and dips, are left out.", "A reflectance is a flat surface's at normal incidence, and the colour is that of its mirror reflection in daylight. They and ε are means over polarisations. The film is free-standing and has that mean ε, and the sunlight is AM1.5G. The sphere is far smaller than the wavelength, and a value for a range is a mean over photon energy.", "The lowest plasmon is taken as the first energy at which ε₁ rises through zero with an ε₂ under 2, or under 5 if that zero is sharp. The strongest peak of energy loss can lie far higher. Over 8 eV ε₁ often grazes zero, so the plasmon can be many eV wide, and another zero could have counted. Its energy hasn't been tested against measurement."], "values": {"unscreened_plasma_energy_of_free_electrons_eV": 7.19, "least_unscreened_plasma_energy_over_polarisations_eV": 6.36, "polarisation_of_plasmon_and_onset": "in the direction in which the crystal conducts best", "lowest_plasmon_eV": 14.31, "interband_onset_eV": null, "reflectance_percent": {"450 nm": 73, "550 nm": 76, "633 nm": 77, "650 nm": 78}, "permittivity_at_633_nm": {"ε1": -24, "ε2": 27}, "interband_ε2": {"0.5 eV": 146, "0.75 eV": 76, "1 eV": 67, "1.25 eV": 51, "1.5 eV": 40, "2 eV": 25, "3 eV": 14, "5 eV": 5.2}, "plasmonic_quality_−ε1/ε2_at_633_nm": 0.91, "colour_CIELAB": {"L*": 90, "a*": -1, "b*": 2, "C*": 2}, "sunlight_absorbed_by_an_opaque_piece_percent": 21, "daylight_through_a_10_nm_film_percent": 14, "width_of_hyperbolic_range_eV": 0.0, "absorption_of_a_small_sphere_in_water_um2_per_um3": {"400 to 700 nm": 8.7, "700 to 1350 nm": 1.9}, "mean_interband_ε2_from_800_to_2500_nm": 69}, "structure": {"cell": {"a": 17.371, "b": 3.88, "c": 5.223, "beta": 104.21}, "sites": [["Ni", "2a", 0, 0, 0], ["Cu", "4i", 0.3275, 0, 0.3126], ["Ga", "4i", 0.1002, 0, 0.4079], ["Ga", "4i", 0.1404, 0, 0.951], ["Ga", "4i", 0.2781, 0, 0.7298], ["Ga", "4i", 0.4734, 0, 0.2447]], "relaxed_in": "r²SCAN", "starting_structure": "a calculated one from the Alexandria database"}, "ground_state": {"method": "r²SCAN", "program": "dft", "energy_above_hull_meV_per_atom": 112, "magnetic_order": "none"}, "notes_on_the_results": {"notes": ["The free electrons' plasma energy is 7.19 eV (7.9 at 50° from a, 7.2 along b and 6.4 at 35° from c). The plasmon is given for light polarised in the direction in which the crystal conducts best. With the transitions between bands, the lowest plasmon lies at 14.31 eV, where that polarisation's ε₁ rises through zero and ε₂, with the free electrons' part, is 0.41.", "For light polarised in the direction in which the crystal conducts best, the ε₂ of the transitions between bands is already over 1 at 0.3 eV, the lowest energy that is looked at, so no onset is given. A clear window, in which it stays under 1 just above the plasmon, is looked for only where the plasmon lies under 5 eV.", "At 633 nm, depending on the polarisation, the reflectance runs from 74 to 82%, a contrast of 8 points.", "The absorption of a small sphere of it in water has no strong, clear peak between 0.5 and 5 eV, but rises to 66 μm² per μm³ by 5 eV. The sphere's plasmon needs ε₁ near −3.5 and a small ε₂."]}, "run_times": {"this_property": ["r²SCAN single point with independent-particle optics (11 atoms, 405 k-points, 140 bands, k·p interpolation between the k-points): 77 s on 16 vCPUs (Intel Xeon)."]}}